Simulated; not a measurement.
{"formula": "K3Li2CuF9", "space_group": "P-3m1", "property": "magnetic ground state among collinear orders", "method": {"name": "r²SCAN", "program": "dft", "known_error": "On oxides and halides that come out as metals without a U in our tests, it told rightly whether a magnet has a net moment or is an antiferromagnet in 25 of 44, and gave moments to 32 of 38 that have no magnetic order. Its competing phases and elements may have used any of our builds. Put on one zero, their energies agreed within 0.13 meV per atom in nine of ten, but about one magnetic run in fifty ended in another state."}, "notes": ["The moments are spins alone, and a site's is that within a sphere whose radius is about 0.4 of its atom's shortest bond.", "A label such as F1 counts that element's sites, in the structure's order.", "The polarisation is averaged over about 0.1 eV.", "Without a U, r²SCAN can turn an insulating oxide or halide with moments into a metal.", "r²SCAN can give a metal moments that are too large, or that the real one lacks, and can choose the wrong order."], "caution": "Some of these results are doubtful; see the notes after them.", "structure": {"cell": {"a": 5.554, "c": 6.953}, "sites": [["K", "1a", 0, 0, 0], ["K", "2d", "1/3", "2/3", 0.3237], ["Li", "2d", "1/3", "2/3", 0.8443], ["Cu", "1b", 0, 0, 0.5], ["F", "3e", 0.5, 0, 0], ["F", "6i", 0.1589, 0.8411, 0.6548]], "relaxed_in": "r²SCAN", "starting_structure": "a calculated one from the Alexandria database"}, "values": {"magnetic_order": "ferromagnetic", "kind_of_order_is_decided_in_this_method": true, "net_moment_μB_per_formula_unit": 1.0, "magnetisation_T": 0.063, "site_moments_μB": {"Cu": 1.04, "F1": -0.21, "F2": 0.1}, "spin_polarisation_at_fermi_level_percent": 100, "whole_band_gap_of_the_insulating_spin_eV": 2.13, "list_of_orders": [{"order": "parallel spins", "energy_meV_per_magnetic_atom": 0}, {"order": "spins opposed in none of the Cu–Cu pairs at 5.55 Å and half at 6.95 Å", "energy_meV_per_magnetic_atom": 44}, {"order": "spins opposed in 2/3 of the Cu–Cu pairs at 5.55 Å and all at 6.95 Å", "energy_meV_per_magnetic_atom": 54}, {"order": "spins opposed in none of the Cu–Cu pairs at 5.55 Å and all at 6.95 Å", "energy_meV_per_magnetic_atom": 87}]}, "ground_state": {"method": "r²SCAN", "program": "dft", "energy_above_hull_meV_per_atom": 28}, "notes_on_the_results": {"notes": ["By their coarse meshes of k-points, the list's energies can be several meV off.", "This is the lowest state found from eight collinear starts. The list's distances and energies, per Cu, are from rougher runs with fewer k-points, on the structure relaxed from parallel spins. With the two compared states relaxed and with the full k-points, the best other state (spins opposed in 2/3 of the pairs at 5.55 Å and all at 6.95 Å) lies 16.9 meV per Cu higher. The list leaves out further states, from +93 up.", "The best other state, which lay at +54 meV per Cu in the rougher runs, has relaxed into a structure that differs from the ground state's by a strain of up to 4.4% and shifts of up to 0.17 Å. A start with parallel spins that is relaxed from there reaches no clearly lower form.", "The Cu ions lie on a symmetry axis and, by a rough count from the net moment, may have their d level partly filled. Uniform strains that split it led to no clearly lower state, but no run started from a Jahn–Teller distortion that alternates from ion to ion. So r²SCAN could have missed a gap that needs such a distortion, or an order of the orbitals or charges.", "The ground state's Fermi level lies about 0.1 eV below a gap of about 1.5 eV, with 1 hole between them for every 15 atoms. It is a half-metal, with its gap in the minority spin."]}}